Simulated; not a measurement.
{"material": "amorphous Si₅₀N₃₄H₁₆ at 2.310 g/cm³", "nominal_atomic_percent": {"H": 16.0, "N": 34.0, "Si": 50.0}, "how_its_cells_were_made": "Learned potentials (NEPs) cooled 6 melts of about 112 atoms (starting temperature 3200 to 3800 K) at 7 to 34 K/ps, at the stated density. Of several coolings of each, the amorphous one of lowest energy was annealed by the learned potential PET-MAD. The amorphous ones were 6 from NEP89. VASP, in r²SCAN+rVV10 without spin, then relaxed each glass's atoms at 0 K. Springs hindered gas molecules from forming while it was hot. The density is an input. So fast a quench leaves far more dangling bonds than a real film has, and the composition may really crystallise or unmix.", "cell": "Number 4 of 6. One cell's values scatter about the glass's.", "atoms_in_the_cell": {"H": 18, "N": 38, "Si": 56}, "structure": {"method": "A learned potential's quench, last relaxed in r²SCAN+rVV10 by our DFT code.", "cubic_cell_side_angstrom": 11.513, "positions_angstrom": {"H": [[4.94, 8.58, 6.65], [7.98, 1.64, 3.23], [9.09, 9.36, 7.08], [9.49, 2.91, 0.06], [3.21, 9.44, 0.04], [2.15, 2.43, 2.32], [9.96, 9.89, 9.2], [4.25, 7.91, 5.12], [8.23, 11.45, 7.96], [0.5, 1.94, 0.35], [5.69, 4.05, 6.73], [2.65, 7.41, 7.6], [8.99, 0.24, 2.95], [1.73, 4.0, 10.08], [3.3, 4.3, 8.27], [6.75, 3.79, 0.8], [6.01, 4.06, 9.19], [3.38, 7.4, 9.33]], "N": [[3.7, 0.23, 3.7], [9.96, 8.97, 10.9], [5.31, 2.08, 5.11], [8.02, 7.19, 0.73], [10.07, 2.17, 4.93], [3.65, 0.37, 0.84], [5.29, 2.12, 2.22], [7.77, 2.43, 6.65], [5.98, 10.97, 2.27], [5.64, 10.45, 8.19], [1.3, 11.02, 10.99], [7.53, 1.26, 0.65], [8.18, 10.08, 0.65], [5.83, 10.9, 10.94], [3.63, 0.28, 9.49], [1.89, 10.26, 5.14], [10.87, 10.86, 4.53], [3.66, 0.35, 6.6], [0.82, 3.58, 7.62], [0.64, 8.1, 9.22], [0.69, 8.0, 0.72], [7.25, 8.58, 9.92], [10.53, 10.34, 8.48], [7.96, 2.39, 9.54], [0.96, 1.3, 9.33], [9.67, 4.19, 7.45], [10.67, 10.17, 1.8], [0.04, 8.65, 6.47], [5.49, 1.81, 8.05], [1.88, 10.17, 2.19], [10.15, 1.68, 8.11], [5.32, 2.13, 10.85], [5.76, 10.71, 5.21], [10.03, 0.46, 11.05], [7.65, 2.47, 3.72], [0.34, 8.42, 3.63], [1.75, 10.41, 8.0], [0.72, 0.95, 6.47]], "Si": [[11.08, 3.48, 4.28], [3.88, 6.03, 0.33], [6.22, 2.43, 0.79], [2.03, 11.28, 6.51], [2.5, 10.59, 0.65], [5.93, 9.68, 6.65], [0.34, 1.94, 7.89], [0.08, 4.8, 0.73], [4.61, 0.33, 8.07], [8.26, 8.91, 3.99], [4.56, 0.58, 10.89], [9.78, 10.54, 3.24], [8.77, 1.74, 11.03], [2.03, 5.64, 3.14], [6.65, 6.92, 9.43], [7.99, 8.72, 6.34], [1.89, 4.5, 8.69], [6.9, 11.14, 0.78], [10.17, 5.11, 2.65], [8.84, 2.74, 8.02], [4.25, 6.39, 2.64], [4.61, 0.5, 5.15], [9.73, 5.86, 8.02], [10.31, 5.71, 10.36], [0.13, 6.74, 4.08], [10.68, 0.65, 5.64], [4.54, 7.63, 10.22], [6.11, 9.86, 3.64], [8.28, 8.59, 11.3], [7.94, 5.86, 1.85], [1.66, 6.52, 0.97], [5.82, 9.62, 9.77], [9.19, 6.78, 4.13], [7.8, 5.28, 5.26], [2.79, 10.23, 3.67], [0.35, 9.37, 8.05], [1.97, 11.4, 9.4], [5.97, 2.84, 3.64], [9.66, 0.05, 7.63], [1.47, 6.8, 8.26], [6.19, 2.61, 9.44], [11.46, 6.8, 6.52], [7.65, 6.61, 7.25], [8.06, 5.79, 11.03], [8.49, 2.92, 5.14], [4.59, 0.55, 2.27], [11.26, 7.86, 10.72], [0.35, 9.5, 5.0], [6.03, 2.61, 6.62], [0.51, 9.12, 2.03], [4.28, 8.42, 3.73], [6.18, 5.23, 3.48], [0.22, 0.9, 10.86], [9.83, 10.43, 0.32], [11.19, 4.38, 6.55], [1.16, 3.53, 2.52]]}}, "density": {"method": "It's an input.", "g_per_cm3": 2.31}, "pressure": {"method": "The static pressure at that density, in r²SCAN+rVV10 by our DFT code.", "known_error": "It was within 1.5 GPa of VASP's in 19 films. It depends on the quench, and isn't a prediction of a deposited film's stress.", "gpa": -1.1}, "thermal_conductivity": {"method": "Calculated by the harmonic theory of Allen and Feldman, in r²SCAN+rVV10 without spin, by our plane-wave PAW DFT code. That relaxed the cell's atoms again at its volume, to 0.003 eV/Å, and found its force constants by perturbation theory, at 500 eV and the k-point (¼, ¼, ¼). They were interpolated to 4×4×4 wavevectors. The long-ranged forces of the Born charges are left out in this cell, and the levels there are smeared by 0.05 eV. A mode's diffusivity sums its couplings to the others by the heat flux, and we gave that sum's delta function a Gaussian's standard deviation of 1.4 meV, which is four spacings of the lower half of the modes. The modes have Bose–Einstein statistics, and the structure is frozen at every temperature. Anharmonicity, the long free paths of sound waves, any electrons' heat and a film's interfaces are left out.", "known_error": "It failed its check, and can read far too low. For 17 films of silicon nitride, silicon and carbon at room temperature, it gave a median 0.7 of the measured value, and 0.4 to 1.0 for eight in ten. It told them apart no better than one constant does. Hydrogenated silicon came out at a third of the measured value, and a bulk diamond-like carbon at under a tenth. Three carbon films read 0.8 to 1.5 at room temperature, and 0.4 to 0.9 at 100 K.", "cautions": ["Some of these results are doubtful; see the notes after them."], "at_300_k_w_per_m_k": 0.762, "along_x_y_and_z_at_300_k_w_per_m_k": [0.728, 0.506, 1.05], "by_temperature_w_per_m_k": {"100 K": 0.354, "150 K": 0.515, "200 K": 0.627, "250 K": 0.706, "300 K": 0.762, "400 K": 0.834, "500 K": 0.877, "600 K": 0.903}, "notes_on_the_results": {"cautions": ["In this cell, halving or doubling the Gaussian changes the value at 100 K by 10%.", "Its response to a field was very uneven, or off by over 10% by the program's estimate, so it was run again without the field."]}}, "run_times": ["r²SCAN+rVV10 relaxation, perturbation theory with a field and Allen–Feldman sums in our DFT code (112 atoms): 925 s on 16 vCPUs (AMD EPYC).", "r²SCAN+rVV10 relaxation, perturbation theory and Allen–Feldman sums in our DFT code (112 atoms): 672 s on 16 vCPUs (AMD EPYC)."]}